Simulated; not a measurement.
{"formula": "Hf7TiO16", "space_group": "P1", "property": "Pockels effect", "method": {"name": "r²SCAN perturbation theory for χ⁽²⁾, the Raman tensors, the Born charges and the vibrations at Γ, in a clamped cell at 0 K and at low optical frequency", "program": "The DFT code, with our own scripts for combining those by Veithen, Gonze and Ghosez's formula", "known_error": "In our tests on ten bulk crystals with gaps over 1.5 eV in r²SCAN, a main entry was typically 16% from the measured one and 0.6 to 1.3 times it, but three or four times off against films of AlN and GaN, and other entries were rougher."}, "notes": ["r is in Voigt's notation, with x along a, y along b and z normal to both. Symmetry gives the entries that aren't listed, and all change sign in the inverted crystal.", "Each largest value is over all polarisations of the light and directions of the field. The field's sense, which isn't given, is the one that makes r positive, and its parts' signs follow that.", "A field E changes the refractive index n by −n³rE/2.", "The electrons' and the ions' parts are given for the six largest entries only.", "The values leave out spin–orbit coupling.", "The remaining notes are on the crystal's structure and ground state.", "In a wide-gap oxide of Ti, V, Nb, Ta, Mo or W, the gap in r²SCAN is typically 0 to 15% below the measured edge of absorption, by our tests."], "values": {"largest_r_pm_per_V": 10.7, "largest_n3r_pm_per_V": 113, "largest_n3r_over_the_permittivity_along_the_field_pm_per_V": 4.05, "of_the_largest_r": {"light_polarised": "at θ = 6° from z and φ = −114° from x", "field": "at θ = 80° from z and φ = −57° from x", "electrons_part_pm_per_V": 0.91, "ions_part_pm_per_V": 9.81, "clamped_permittivity_along_the_field": 28.2, "vibrations_that_give_most": [{"frequency_cm-1": 150, "part_pm_per_V": 2.6, "kinetic_energy": "48% on Hf and 44% on O"}, {"frequency_cm-1": 118, "part_pm_per_V": 1.96, "kinetic_energy": "76% on Hf and 24% on O"}, {"frequency_cm-1": 108, "part_pm_per_V": 1.7, "kinetic_energy": "82% on Hf and 18% on O"}]}, "of_the_largest_n3r_over_the_permittivity": {"light_polarised": "at θ = 7° from z and φ = −112° from x", "field": "at θ = 72° from z and φ = −53° from x", "refractive_index": 2.196, "r_pm_per_V": 10.6, "electrons_part_pm_per_V": 0.91, "ions_part_pm_per_V": 9.7, "clamped_permittivity_along_the_field": 27.7, "vibrations_that_give_most": [{"frequency_cm-1": 150, "part_pm_per_V": 2.46, "kinetic_energy": "48% on Hf and 44% on O"}, {"frequency_cm-1": 118, "part_pm_per_V": 1.95, "kinetic_energy": "76% on Hf and 24% on O"}]}, "r_pm_per_V": {"r32": 8.83, "r31": -5.72, "r62": 5.01, "r21": 3.81, "r11": 3.21, "r61": -2.57, "r22": 2.07, "r43": 1.88, "r33": -1.64, "r13": 0.94, "r53": -0.86, "r12": -0.57, "r51": 0.52, "r42": -0.49, "r63": 0.47, "r52": 0.11, "r41": 0.11, "r23": -0.01}, "electrons_parts_pm_per_V": {"r32": 0.72, "r31": -0.54, "r62": 0.82, "r21": 0.84, "r11": 0.36, "r61": -0.49}, "ions_parts_pm_per_V": {"r32": 8.12, "r31": -5.18, "r62": 4.19, "r21": 2.97, "r11": 2.85, "r61": -2.07}, "refractive_indices_for_light_polarised": {"at θ = 3° from z and φ = 144° from x": 2.195, "at θ = 87° from z and φ = −49° from x": 2.214, "at θ = 89° from z and φ = 41° from x": 2.257}}, "structure": {"cell": {"a": 7.06, "b": 7.124, "c": 7.235, "alpha": 118.87, "beta": 119.17, "gamma": 90.49}, "sites": [["Hf", "1a", 0, 0, 0], ["Hf", "1a", 0.0075, 0.5163, 0.0634], ["Hf", "1a", 0.0269, 0.5351, 0.5632], ["Hf", "1a", 0.4781, 0.4805, 0.4979], ["Hf", "1a", 0.4913, 0.5043, 0.9958], ["Hf", "1a", 0.5164, 0.0303, 0.5565], ["Hf", "1a", 0.9709, 0.9864, 0.4948], ["Ti", "1a", 0.5167, 0.0335, 0.071], ["O", "1a", 0.0901, 0.3517, 0.2545], ["O", "1a", 0.1578, 0.5201, 0.8902], ["O", "1a", 0.1704, 0.915, 0.8098], ["O", "1a", 0.2937, 0.1664, 0.6597], ["O", "1a", 0.3516, 0.706, 0.3921], ["O", "1a", 0.3646, 0.1249, 0.3001], ["O", "1a", 0.3793, 0.6273, 0.7487], ["O", "1a", 0.4819, 0.3355, 0.1593], ["O", "1a", 0.5891, 0.8594, 0.2433], ["O", "1a", 0.6491, 0.0246, 0.9026], ["O", "1a", 0.6568, 0.4096, 0.7998], ["O", "1a", 0.8001, 0.6686, 0.6678], ["O", "1a", 0.8363, 0.2129, 0.3938], ["O", "1a", 0.8638, 0.6293, 0.3029], ["O", "1a", 0.8755, 0.1294, 0.7555], ["O", "1a", 0.9851, 0.8443, 0.1669]], "relaxed_in": "r²SCAN", "starting_structure": "an ordered model of a disordered alloy, made by putting other elements into a structure from the Materials Project or the Crystallography Open Database and relaxing it with the learned potential PET-OMat"}, "ground_state": {"method": "r²SCAN", "program": "dft", "energy_above_hull_meV_per_atom": 38, "magnetic_order": "none"}, "notes_on_the_results": {"notes": ["The electrons' response keeps r²SCAN's own gap, which is about 3.5 eV on its k-mesh, though a mesh can miss the band edges. The cell is clamped, as above its acoustic resonances, so the part that a piezoelectric strain adds is left out.", "The product n³r is largest for about the same light and field as r."]}, "run_times": {"this_property": ["r²SCAN DFPT Raman tensors and χ⁽²⁾ with their ground state (24 atoms, 3×3×3 k-mesh, further k-points of its own for the field's response): 10 s on one H100 GPU.", "r²SCAN DFPT Γ-point phonons, permittivity and Born charges with their ground state (24 atoms, 48 k-points, further k-points of its own for the field's response): 3.3 min on 16 vCPUs (AMD EPYC).", "Together these used 53 vCPU-minutes and 10 s of an H100."]}}